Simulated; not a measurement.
{"formula": "Sc2Ga9Al", "space_group": "P4/mmm", "property": "electric field gradients and quadrupole couplings", "method": {"name": "r²SCAN", "program": "dft", "known_error": "In our tests on 74 crystals, 83 quadrupole couplings of various elements lay typically 10% from the measured ones, and within 25% four times in five, though small ones can be far off."}, "notes": ["The gradients are for atoms at rest. Vzz is the tensor's principal value of largest size. A coupling is the size of eQVzz/h, for the isotope's tabulated quadrupole moment Q (Stone, IAEA, INDC(NDS)-0833, 2021). A site's number counts its element's sites in the structure's order."], "caution": "Some of these results are doubtful; see the notes after them.", "values": {"sites": {"Sc": {"Vzz_1e21_V_per_m2": null}, "Ga1": {"Vzz_1e21_V_per_m2": null}, "Ga2": {"Vzz_1e21_V_per_m2": 6.49, "asymmetry": 0.1, "isotope": "69Ga", "quadrupole_coupling_size_MHz": 26.8, "highest_NQR_line_MHz": 13.4}, "Ga3": {"Vzz_1e21_V_per_m2": 7.29, "asymmetry": 0.0, "isotope": "69Ga", "quadrupole_coupling_size_MHz": 30.1, "highest_NQR_line_MHz": 15.1}, "Ga4": {"Vzz_1e21_V_per_m2": 4.34, "asymmetry": 0.03, "isotope": "69Ga", "quadrupole_coupling_size_MHz": 18.0, "highest_NQR_line_MHz": 8.98}, "Al": {"Vzz_1e21_V_per_m2": 0.71, "asymmetry": 0.0, "Vzz_axis": "along c", "isotope": "27Al", "quadrupole_coupling_size_MHz": 2.51, "highest_NQR_line_MHz": 0.752}}}, "structure": {"cell": {"a": 4.066, "c": 12.377}, "sites": [["Sc", "2g", 0, 0, 0.3367], ["Ga", "1c", 0.5, 0.5, 0], ["Ga", "2e", 0, 0.5, 0.5], ["Ga", "2h", 0.5, 0.5, 0.3345], ["Ga", "4i", 0, 0.5, 0.1637], ["Al", "1a", 0, 0, 0]], "relaxed_in": "r²SCAN", "starting_structure": "a calculated one from the Alexandria database"}, "ground_state": {"method": "r²SCAN", "program": "dft", "energy_above_hull_meV_per_atom": 74, "magnetic_order": "none"}, "notes_on_the_results": {"notes": ["In 10²¹ V/m², Vzz comes out as +0.06 (asymmetry 0.00) at Sc and +0.38 (asymmetry 0.00) at Ga1. That isn't given as a value, since it changes much with the k-points.", "At Al, a coarser mesh of k-points changes the gradient by 12%.", "By Löwdin's projections, Al's p orbital along the axis of Vzz holds 0.54 electrons, and the two across it 0.58 each on average. These counts move charge from anions to cations, so they compare only between sites with like neighbours, and to about 0.03 electron. In our tests an imbalance of under 0.2 electron followed the gradient poorly.", "At Ga2, Ga3 and Ga4, a coarser mesh of k-points may change the gradient by up to a quarter, or by 0.04 × 10²¹ V/m² where it is small."]}, "run_times": {"this_property": ["r²SCAN single point with electric field gradients (12 atoms, 968 k-points): 11 s on 16 vCPUs (AMD EPYC).", "r²SCAN single point with electric field gradients (12 atoms, 432 k-points): 21 s on 4 vCPUs (AMD EPYC).", "r²SCAN single point (12 atoms, 432 k-points): 18 s on 4 vCPUs (AMD EPYC).", "Together these used 5.5 vCPU-minutes."]}}